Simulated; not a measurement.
{"formula": "K3SbS4", "space_group": "Cmc2_1", "property": "relaxed structure and ground state", "method": {"name": "PBE", "program": "dft", "in_general": "The crystal is relaxed with density functional theory in a plane-wave PAW code, using PBE, a GGA functional, with spin. DFT starts from a learned potential's guess (PET-MAD or PET-OMat) where that lies near the starting structure, and from the starting structure too where the guess goes far. A few collinear magnetic orders are tried wherever a moment survives, and the relaxation keeps the starting symmetry unless such an order lowers it. All this is at 0 K, for perfectly ordered crystals, without zero-point energy, spin–orbit coupling, a Hubbard U or long-range dispersion forces."}, "structure": {"cell": {"a": 10.898, "b": 11.551, "c": 7.823}, "sites": [["K", "4a", 0, 0.1953, 0], ["K", "8b", 0.2193, 0.4632, 0.0059], ["Sb", "4a", 0, 0.2577, 0.5013], ["S", "4a", 0, 0.0744, 0.3636], ["S", "4a", 0, 0.4072, 0.2927], ["S", "8b", 0.1774, 0.2744, 0.6743]], "relaxed_in": "PBE", "starting_structure": "a measured one from the Crystallography Open Database", "before_relaxation": {"space_group": "Cmc2_1", "cell": {"a": 10.712, "b": 11.289, "c": 7.705}, "sites": [["K", "4a", 0, 0.2007, 0], ["K", "8b", 0.2232, 0.4699, 0.0078], ["Sb", "4a", 0, 0.2547, 0.4996], ["S", "4a", 0, 0.071, 0.3553], ["S", "4a", 0, 0.4091, 0.2957], ["S", "8b", 0.1778, 0.2692, 0.6748]]}}, "values": {"volume_Å3_per_atom": 30.78, "density_g_per_cm3": 2.48, "formation_energy_eV_per_atom": -0.902, "band_gap_eV": 2.15, "least_direct_gap_eV": 2.15, "magnetic_order": "none"}, "measured": ["Measured at an unlisted temperature: a = 10.712 Å, b = 11.289 Å and c = 7.705 Å (Bensch and Dürichen, Zeitschrift für Kristallographie - New Crystal Structures 212, 95, 1997; COD 8103946). The relaxed volume is 5.7% larger. In the measured cell, the relaxed fractional coordinates put every atom within 0.09 Å of its measured place."], "notes_on_the_results": {"notes": ["Relaxed K₃SbS₄: space group Cmc2_1, 16 atoms in the primitive cell, 30.78 Å³ per atom, 2.48 g/cm³", "Neighbours: K1 has 7 S (5 at 3.17 to 3.35 and 2 at 3.79 Å). K2 has 6 S at 3.25 to 3.42 Å. Sb has 4 S (2 at 2.37 and 2 at 2.38 Å) [SbS₄ tetrahedron]. S1 has 1 Sb at 2.38 Å and 4 K (1 at 3.17, 2 at 3.28 and 1 at 3.29 Å). S2 has 1 Sb at 2.38 Å and 5 K (2 at 3.28, 2 at 3.34 and 1 at 3.35 Å). S3 has 1 Sb at 2.37 Å and 5 K at 3.25 to 3.79 Å. The shortest K–K distance is 3.91 Å and K–Sb 3.97 Å.", "Formation energy: −0.902 eV per atom, from bcc K (space group Im-3m), rhombohedral Sb (space group R-3m) and orthorhombic S₈ (space group Fddd).", "Magnetism: no moments survive from a start with parallel spins.", "Band gap (PBE): 2.15 eV, direct, at Γ."]}, "run_times": {"this_calculation": ["PBE single point, 2 runs (16 atoms): 11 s (3×3×3 k-mesh, spin-polarised) and 15 s (96 k-points) on 4 vCPUs (AMD EPYC).", "PBE relaxation (16 atoms, 3×3×3 k-mesh, 6 steps): 12 s on 4 vCPUs (AMD EPYC).", "PBE single point with band energies, 2 runs (16 atoms, 3×3×3 k-mesh): 7 s (bands at 4 k-points) and 18 s (bands at 43 k-points) on 4 vCPUs (AMD EPYC).", "Together these used 4.2 vCPU-minutes."]}}